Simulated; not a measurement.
{"property": "formation energy and charge levels of a defect in a 2D semiconductor or insulator", "host": "monolayer MoSSe (Janus 2H)", "formula": "MoSSe", "defect": "an adatom of Mo on the Se face", "symbol": "Mo_ad", "series": ["Adatoms on the Se face, in monolayer MoSSe, with what is put in changing", "Monolayers with Mo as an adatom, with the host changing"], "method": "Plane-wave PAW DFT in our DFT code, on a free-standing monolayer that repeats only in its plane, with no symmetry and no vibrations. r²SCAN+rVV10 made 123 rough relaxations in a cell of 48 sites at one k-point, from different sites, remade bonds, random moves and net spins, and from the lowest neutral shapes among 120 relaxations in the learned potential PET-MAD and in another. r²SCAN+rVV10 relaxed the lowest few at each charge in the main cell of 108 sites at Γ, and HSE06, which has no dispersion here, relaxed the lowest few of those, and each charge's shape at the next. r²SCAN+rVV10 also tried HSE06's lowest. rev-vdW-DF2 relaxed only r²SCAN+rVV10's lowest, or failing that HSE06's. Each of these three functionals has its own lattice, which is held. Forces were brought under 0.025 eV/Å. The charges from −2 to +2 were tried. The screened hybrid is a single point on HSE06's structure. It is r²SCAN with a share of exact exchange that follows the sheet's calculated screening, from 6% at short range to 100% at long range. Spin–orbit coupling is only in the values that name it, which are single points with any moment along the normal. Each listed charge's lowest state in the main cell was tested by our DFT code's search for lower electronic states. A charged cell is corrected to a lone defect by our own form of the dielectric-slab correction (after Komsa and others, Phys. Rev. X 4, 031044), with r²SCAN+rVV10's static polarisabilities and the far atoms' potentials.", "lab_check_and_known_error": "This kind missed its lab check for levels, sites and ionisation energies, and passed it for the type of doping. The levels were measured by tunnelling in Mo and W dichalcogenides on substrates, while these sheets are free, and are themselves uncertain by 0.1 to 0.35 eV. With spin–orbit shifts added, HSE06's one-electron levels missed 21 measured depths by 0.30 eV on average (14% of the gap, against a mark of 10%), mostly by being shallower, and ordered 87% of clearly different pairs rightly. Its charge transition levels missed 12 by 0.29 eV (15%), the screened hybrid's by 0.27 (14%), and both ordered only 55% rightly. HSE06 had the measured type of doping in 24 of 26 cases, and the site, shape or spin in 10 of 14, some of them measured on thicker crystals, and two hosts' ionisation energies missed by 3% on average. Before doubtful measurements were set aside those were 25 of 29, 10 of 15 and, for three hosts, 6%. No formation energy was checked against a measurement. In r²SCAN+rVV10, and mostly in Mo and W dichalcogenides, a cell about twice as large moved formation energies and levels by 0.02 eV on average (under 1% of the mean energy or gap), though a shallow carrier's can move by 0.2. In that functional VASP repeated 49 formation energies to 0.02 eV on average (0.7% of their mean size), and 99 levels to under 0.01 eV (0.3% of the gap). In 59 cases from across this kind, a search with three times the starts found an HSE06 state that was over 0.1 eV lower (4% of a typical gap) at 10 of 195 charges, by up to 0.85 eV, though at none in a Mo or W dichalcogenide.", "definitions": "A defect counts as named while its guests stay near their sites and no other atom leaves its own by most of a bond. Other defects of the same atoms, such as swaps, weren't searched in full. Charge transition levels are thermodynamic, between the lowest shapes and spins found at each charge, and include the weakly screened energy of charging a sheet in vacuum. Of the band gaps, only the screened hybrid's and G₀W₀'s have that energy too, so a level just beyond another method's edge (a negative depth) can be inside a free sheet's gap. The screened hybrid's depths can be a few tenths of an eV too large, as its gap is mostly wider than G₀W₀'s and lacks spin–orbit coupling. A substrate or a dielectric would narrow the gap, and make donors and acceptors shallower. A carrier spreads over the cell if its mean weight on the outer half of the atoms is over 60% of that on all. A charge that is only such a carrier isn't counted, and a method that doesn't hold a charge has no value for its levels. A defect that is positive at mid-gap acts as a donor, and one that is negative as an acceptor, while a neutral one may still be a deep trap. There two charges are given where a level lies within 0.1 eV, and a neutral defect's spread carrier counts as given up. The screening length is 2π times the in-plane polarisability. One-electron levels are Kohn–Sham eigenvalues above that method's valence band, aligned by the far atoms with no charge correction. They're among the ten bands on either side of the last filled one, less those that spread over the cell. Without spin or spin–orbit coupling each holds two electrons. HSE06's solid reservoirs have r²SCAN+rVV10's cells, which are scaled to its own minimum unless they hold layers, chains or molecules. In a limit that is rich in one of the host's elements, the monolayer sets the other's, and no further compound is considered. A method in which the monolayer is unstable against its elements has no such limits. Heights count from the bent sheet, and nearest atoms are in Å from the defect's middle, with z along the normal. Moments are Hirshfeld's. A small v is a vacancy.", "notes": ["In HSE06 and r²SCAN+rVV10 neutral Mo_ad is metastable, since the same atoms are lower as another defect, which is described at the end. No barrier between them was calculated, and no other neutral value is of that form.", "In HSE06 the level to the charge +2 lies well inside the valence band, and isn't listed.", "In HSE06 the level to the charge -2 lies well inside the conduction band, and isn't listed."], "host_values": {"vacuum": "Energies count from the mean of the two faces' vacuum levels. In HSE06 that of the S face, at positive z, lies 0.78 eV above the Se face's.", "lattice_constants_Å": {"HSE06": [3.215], "r²SCAN+rVV10": [3.237], "rev-vdW-DF2": [3.236]}, "bonds_in_HSE06_Å": {"Mo–S": [2.4], "Mo–Se": [2.5]}, "band_gap_eV": {"HSE06": 2.1, "screened hybrid": 2.59, "r²SCAN+rVV10": 1.67, "rev-vdW-DF2": 1.61, "r²SCAN+rVV10 with spin–orbit coupling": 1.6, "G₀W₀ from r²SCAN, on HSE06's structure": 2.33}, "valence_band_from_the_vacuum_eV": {"HSE06": -6.07, "screened hybrid": -6.33, "r²SCAN+rVV10": -5.88, "rev-vdW-DF2": -5.86, "r²SCAN+rVV10 with spin–orbit coupling": -5.82}, "static_screening_length_in_r²SCAN+rVV10_Å": 46.3, "formation_energy_eV_per_formula_unit": {"HSE06": -2.58, "r²SCAN+rVV10": -2.38, "rev-vdW-DF2": -2.23}}, "formation_energy_when_neutral_eV": {"caution": "Some of these results are doubtful; see the notes after them.", "from bcc Mo": {"HSE06": 4.81, "r²SCAN+rVV10": 5.1, "rev-vdW-DF2": 5.72}, "notes_on_the_results": {"caution": ["At the charge 0 the same atoms were 1.4 eV lower as another defect, in HSE06, which isn't counted."]}}, "energy_released_as_the_free_neutral_atom_joins_the_sheet_eV": {"HSE06": 0.45, "r²SCAN+rVV10": 0.89, "rev-vdW-DF2": 1.04}, "charge_with_the_Fermi_level_at_mid_gap": {"HSE06": "+1 or 0", "screened hybrid": "+1 or 0", "r²SCAN+rVV10": "0", "rev-vdW-DF2": "+1 or 0"}, "charges_stable_within_the_gap": {"HSE06": [1, 0], "screened hybrid": [1, 0]}, "charge_transition_levels": [{"transition": "(+1/0)", "caution": "Some of these results are doubtful; see the notes after them.", "from_the_vacuum_eV": {"HSE06": -4.99, "screened hybrid": -5.14, "r²SCAN+rVV10": -5.16, "rev-vdW-DF2": -5.13, "r²SCAN+rVV10 with spin–orbit coupling": -5.16}, "above_the_valence_band_eV": {"HSE06": 1.08, "screened hybrid": 1.2, "r²SCAN+rVV10": 0.72, "rev-vdW-DF2": 0.73, "r²SCAN+rVV10 with spin–orbit coupling": 0.66}, "below_the_conduction_band_eV": {"HSE06": 1.03, "screened hybrid": 1.39, "r²SCAN+rVV10": 0.94, "rev-vdW-DF2": 0.88, "r²SCAN+rVV10 with spin–orbit coupling": 0.94}, "notes_on_the_results": {"caution": ["At the charge 0 the same atoms were 1.4 eV lower as another defect, in HSE06, which isn't counted."]}}, {"transition": "(0/-1)", "caution": "Some of these results are doubtful; see the notes after them.", "from_the_vacuum_eV": {"HSE06": -3.49, "screened hybrid": -3.59, "r²SCAN+rVV10": -3.84, "rev-vdW-DF2": -4.43, "r²SCAN+rVV10 with spin–orbit coupling": -3.84}, "above_the_valence_band_eV": {"HSE06": 2.57, "screened hybrid": 2.74, "r²SCAN+rVV10": 2.04, "rev-vdW-DF2": 1.44, "r²SCAN+rVV10 with spin–orbit coupling": 1.98}, "below_the_conduction_band_eV": {"HSE06": -0.47, "screened hybrid": -0.15, "r²SCAN+rVV10": -0.37, "rev-vdW-DF2": 0.18, "r²SCAN+rVV10 with spin–orbit coupling": -0.38}, "notes_on_the_results": {"caution": ["At the charge -1 the carrier is lower when spread over the cell in r²SCAN+rVV10, where a higher state that holds it is counted. At the charge 0 the same atoms were 1.4 eV lower as another defect, in HSE06, which isn't counted. At the charge -1 the same atoms were 2.4 eV lower as another defect, in r²SCAN+rVV10's rough search, which isn't counted."]}}], "agreement_of_the_methods": "HSE06, r²SCAN+rVV10 and rev-vdW-DF2 agree on the sign of the formation energy from the elements, and span 0.91 eV, or 16% of the largest. HSE06, screened hybrid, r²SCAN+rVV10 and rev-vdW-DF2 agree on its charge at mid-gap, though a level lies close to there. From the vacuum, the 4 functionals' (+1/0) levels span 0.17 eV, or 8% of HSE06's gap. From the vacuum, the 4 functionals' (0/-1) levels span 0.94 eV, or 45% of HSE06's gap.", "states": [{"charge": 1, "method": "HSE06", "net_spin_μB": 5, "structure": "One Mo lies 1.91 Å beyond the sheet's outer plane of atoms, in line with a site of Mo along the normal, with 3 Se at 2.70 Å and 1 Mo at 3.56 Å.", "largest_moments_μB": ["Mo 4.37", "Mo 0.11", "Se 0.08", "Se 0.08", "Se 0.08"], "Bader_charges_e": ["Mo +0.76"], "one_electron_levels_in_the_gap_eV": {"HSE06": ["1.58: up, empty, 74% on Mo, 20% on Se, 6% on S"], "r²SCAN+rVV10 with spin–orbit coupling": ["0.06 (×2): filled", "1.06: empty", "1.59 (×2): empty"]}, "charge_correction_eV": 0.9, "nearest_atoms": ["Mo 0.00 0.00 -3.54", "Se -1.65 -0.96 -1.63", "Se 0.00 1.91 -1.63", "Se 1.66 -0.96 -1.63", "Mo 0.00 0.00 0.03"], "next_states_found": [{"higher_by_eV": {"HSE06": 0.12}, "net_spin_μB": 5, "structure": "One Mo lies 2.07 Å beyond the sheet's outer plane of atoms, in a hollow, with 3 Se at 2.79 Å."}]}, {"charge": 0, "method": "HSE06", "net_spin_μB": 6, "structure": "One Mo lies 2.15 Å beyond the sheet's outer plane of atoms, in line with a site of Mo along the normal, with 3 Se at 2.84 Å.", "largest_moments_μB": ["Mo 4.96", "Mo 0.19", "Se 0.09", "Se 0.09", "Se 0.09", "Mo 0.07", "Mo 0.07"], "Bader_charges_e": ["Mo +0.39"], "one_electron_levels_in_the_gap_eV": {"HSE06": ["0.30 (×2): up, filled, 83% on Mo, 12% on Se", "1.35: up, filled, 74% on Mo, 20% on Se, 6% on S"], "r²SCAN+rVV10 with spin–orbit coupling": ["0.09: filled", "0.43 (×2): filled", "1.05: filled"]}, "nearest_atoms": ["Mo 0.00 0.00 -3.77", "Se -1.63 -0.94 -1.64", "Se 0.00 1.88 -1.64", "Se 1.63 -0.94 -1.64", "Mo 0.00 0.00 0.04"], "next_states_found": [{"higher_by_eV": {"HSE06": 0.02}, "net_spin_μB": 6, "structure": "One Mo lies 2.28 Å beyond the sheet's outer plane of atoms, in a hollow, with 3 Se at 2.93 Å."}, {"higher_by_eV": {"HSE06": 0.42}, "net_spin_μB": 4, "structure": "One Mo lies 1.52 Å beyond the sheet's outer plane of atoms, in line with a site of Mo along the normal, with 3 Se at 2.45 and 2.53 (×2) Å and 1 Mo at 3.14 Å."}]}, {"charge": -1, "method": "HSE06", "net_spin_μB": 3, "structure": "One Mo lies 1.29 Å beyond the sheet's outer plane of atoms, in line with a site of Mo along the normal, with 3 Se at 2.38 Å and 1 Mo at 2.84 Å.", "largest_moments_μB": ["Mo 2.47", "Mo 0.26", "Mo 0.12", "Mo 0.10", "Se 0.06"], "Bader_charges_e": ["Mo +0.59"], "one_electron_levels_in_the_gap_eV": {"HSE06": ["0.16: up, filled, 73% on Mo, 19% on Se, 8% on S", "0.24: up, filled, 74% on Mo, 20% on Se, 7% on S", "0.66: up, filled, 68% on Mo, 24% on Se, 8% on S", "0.86: up, filled, 75% on Mo, 18% on Se, 7% on S", "0.90: up, filled, 76% on Mo, 17% on Se, 7% on S", "1.28: down, filled, 70% on Mo, 23% on Se, 7% on S", "1.37: down, filled, 66% on Mo, 24% on Se, 10% on S", "2.08: down, empty, 64% on Mo, 27% on Se, 9% on S"], "r²SCAN+rVV10 with spin–orbit coupling": ["0.25: filled", "0.38: filled", "0.67: filled", "0.78: filled", "0.82: filled", "1.04: filled", "1.10: filled", "1.50: empty"]}, "charge_correction_eV": 0.69, "nearest_atoms": ["Mo 0.00 0.00 -3.01", "Se -1.83 -0.98 -1.86", "Se -0.09 2.07 -1.85", "Se 1.80 -1.07 -1.87", "Mo -0.05 0.02 -0.18"]}], "lowest_neutral_shapes_of_the_search": [{"method": "r²SCAN+rVV10, roughly, in the small cell", "above_the_lowest_eV": 0.0, "net_spin_μB": 6, "structure": "One Mo lies 2.00 Å beyond the sheet's outer plane of atoms, in line with a site of Mo along the normal, with 3 Se at 2.75 Å and 1 Mo at 3.66 Å."}, {"method": "r²SCAN+rVV10, roughly, in the small cell", "above_the_lowest_eV": 0.05, "net_spin_μB": 6, "structure": "One Mo lies 2.17 Å beyond the sheet's outer plane of atoms, in a hollow, with 3 Se at 2.86 Å."}, {"method": "r²SCAN+rVV10, roughly, in the small cell", "above_the_lowest_eV": 0.33, "net_spin_μB": 4, "structure": "One Mo lies 1.41 Å beyond the sheet's outer plane of atoms, in line with a site of Mo along the normal, with 3 Se at 2.42 (×2) and 2.44 Å and 1 Mo at 3.02 Å."}, {"method": "r²SCAN+rVV10, roughly, in the small cell", "above_the_lowest_eV": 1.2, "net_spin_μB": 2, "structure": "One Mo lies 1.37 Å beyond the sheet's outer plane of atoms, in a hollow, with 3 Se at 2.38 and 2.42 (×2) Å and 3 Mo at 3.49, 3.52 and 3.62 Å."}], "the_same_neutral_atoms_as_another_defect": {"lower_by_eV": {"HSE06": 1.4, "r²SCAN+rVV10": 1.72}, "method": "HSE06", "net_spin_μB": 0, "structure": "One Se lies 2.14 Å outwards and 0.41 Å sideways from a site of Se, with 1 Mo at 2.26 Å. From it, that site's other neighbours are 3 Mo at 3.99 and 4.48 (×2) Å. One Mo lies 0.18 Å outwards and 0.71 Å sideways from a site of Se, with 5 Se at 2.26, 2.57 (×2) and 3.28 (×2) Å and 4 Mo at 2.58 (×2), 3.01 and 3.51 Å."}, "run_times": ["r²SCAN+rVV10 single point in our DFT code (48 atoms): 18 s on 4 vCPUs (AMD EPYC).", "r²SCAN+rVV10 rough relaxations of the search, up to eight in turn, in our DFT code, 26 runs (49 atoms): 137 to 11,775 s each on 4 vCPUs (AMD EPYC, Intel Xeon).", "relaxations with a learned potential, and not DFT (49 atoms): 10 s on one shared H100.", "relaxations with the learned potential PET-MAD, and not DFT (49 atoms): 283 s on 16 vCPUs (AMD EPYC).", "r²SCAN+rVV10 single point in our DFT code, 7 runs (108 to 109 atoms): 32 to 135 s each on 16 vCPUs (AMD EPYC, Intel Xeon).", "r²SCAN+rVV10 relaxation in our DFT code, 15 runs (109 atoms): 69 to 499 s each on 16 vCPUs (AMD EPYC, Intel Xeon).", "HSE06 single point in our DFT code (108 atoms): 18 s on one H200.", "HSE06 relaxation in our DFT code, 10 runs (109 atoms): 14 to 22 s each on one H200.", "HSE06 relaxation in our DFT code, 5 runs (109 atoms): 13 to 40 s each on one H100.", "r²SCAN+rVV10 search for a lower electronic state in our DFT code, 7 runs (109 atoms): 253 to 869 s each on 16 vCPUs (AMD EPYC, Intel Xeon).", "HSE06 search for a lower electronic state in our DFT code, 4 runs (109 atoms): 47 to 55 s each on one H100.", "HSE06 search for a lower electronic state in our DFT code, 3 runs (109 atoms): 31 to 51 s each on one H200.", "screened hybrid single point in our DFT code (108 atoms): 24 s on one H200.", "screened hybrid single point with a search for a lower electronic state in our DFT code, 3 runs (109 atoms): 77 to 107 s each on one H200.", "rev-vdW-DF2 single point in our DFT code (108 atoms): 30 s on 16 vCPUs (AMD EPYC).", "rev-vdW-DF2 relaxation with a search for a lower electronic state in our DFT code, 5 runs (109 atoms): 138 to 378 s each on 16 vCPUs (AMD EPYC, Intel Xeon).", "r²SCAN+rVV10 spin–orbit single point in our DFT code (108 atoms): 14 s on one H200.", "r²SCAN+rVV10 spin–orbit single point with a search for a lower electronic state in our DFT code, 3 runs (109 atoms): 33 to 50 s each on one H200.", "screened hybrid single point with a search for a lower electronic state in our DFT code, 2 runs (109 atoms): 116 to 120 s each on one H100.", "r²SCAN+rVV10 spin–orbit single point with a search for a lower electronic state in our DFT code, 2 runs (109 atoms): 42 to 58 s each on one H100."]}